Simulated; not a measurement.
{"molecule": "SiMeEt", "what": "The cross section and rate for the ionisation of ethyl(methyl)silicon by electrons, with its polarisability, in the gas", "formula": "C3H8Si", "ligands": {"Me": "methyl", "Et": "ethyl"}, "about": "Each species is calculated as one molecule in vacuum, in its lowest form found. Molecules are chosen to fill series, and some have never been made.", "series": ["The ions of MMeEt, in the gas", "The ions of SiEtX, in the gas", "The ions of SiMeX, in the gas", "The ions of SiMeₙEt, in the gas", "The ions of SiMe₂₋ₙEtₙ, in the gas"], "method": {"structure": "The lowest form found of the neutral, a singlet, from starts that the learned potential OrbMol-v2 proposed. It was relaxed in ωB97X-D3(BJ), in PySCF.", "cross_section": "The binary-encounter-Bethe (BEB) model of Kim and Rudd (Phys. Rev. A 50, 3954), a formula with no fitted constant, on the binding and kinetic energies of Hartree–Fock orbitals from PySCF 2.15.1. Those are in def2-TZVP. The level with the largest share (96%) of the orbital that ωB97X-D3(BJ)'s ion lacks is moved to ωB97M-V's vertical ionisation energy, as is any that lies above that, and the others keep Hartree–Fock's energies, which are often too deep. The rates depend strongly on those levels, so they're rougher than the peak. It's the total over all the ions that a collision gives, but leaves out excitation followed by autoionisation. Orbitals of like energies are listed together. Atoms beyond Ne have that basis uncontracted, and SBKJC core potentials, after Huo and Kim (Chem. Phys. Lett. 319, 576). Ionisation from those cores is left out.", "on_G₀W₀'s_levels": "The same sum, on ωB97X-D3(BJ)'s orbitals in that basis, with their binding energies from PySCF's G₀W₀ (density-fitted, by analytic continuation), and with no level moved. Each estimates a band of the photoelectron spectrum, without spin–orbit coupling, though beyond about 20 eV a real band often breaks up into satellites. Levels that DFT puts deeper than 40 eV only keep DFT's energies, and are marked so. A level's make-up is Löwdin's, in the free atoms' orbitals.", "dipole_and_polarisability": "ωB97M-V without its VV10 term, in PySCF, with all electrons in x2c-TZVPPall and diffuse functions. The polarisability is the electronic part alone, from the dipole in small static fields."}, "checks_against_measurements": ["On 13 measured peak cross sections of main-group molecules (etchants, CO2 and halides of Si, Ga, Ge and Sn), BEB on Hartree–Fock's levels is off by a mean of 1.54 Å² (20.6%), and it misses the limits that were set beforehand (20% in values, 50% in their differences, and 85% of those with the right sign). Its mean signed error is -9.8%, and its largest is 3.71 Å². Its differences between related molecules are 38% off, and 10 of the 11 that are clearly not zero have the right sign. On those 13, BEB on G₀W₀'s levels is off by 22.7%, and misses the limits too. On 7 more (alcohols, oxides of nitrogen and C2H2), which are too few to judge, the two are off by 12.5% and 20.6%, or 16.1% and 19.5% with a rough value for SiMe4.", "The rates, and the cross sections away from the peak, aren't checked.", "On 240 measured photoelectron bands up to 20 eV, of 50 small closed-shell molecules with no metal (matched in order), G₀W₀ is off by a mean of 0.24 eV (1.6%) and at most 1.0 eV, which passes the limit of 3% that was set beforehand. On 58 measured first bands of closed shells, many with heavy atoms, G₀W₀ is off by a mean of 0.15 eV (1.3%) and at most 0.5 eV, which passes the limit of 3% that was set beforehand. Radicals' aren't checked.", "On 16 measured polarisabilities (of hydrides, halides, three metallocenes and OsO4), ωB97M-V is off by a mean of 0.31 Å³ (3.6%), which passes the limit of 6% that was set beforehand, as do its trends. It had no case like this one, so this counts as unchecked."], "vertical_ionisation_energy_eV": {"ωB97M-V": 8.07, "PBE0-D3(BJ)": 7.91, "r²SCAN-D4": 7.84, "B2GP-PLYP-D3(BJ)": 7.99, "CCSD(T)": 8.19}, "Hartree–Fock_orbitals_[binding_eV,kinetic_eV,electrons]": [[8.2, 16.7, 2, "moved to the ionisation energy"], [11.2, 29.4, 2], [13.3, 27.7, 2], [13.7, 30.4, 2], [15.0, 24.6, 4], [15.3, 26.3, 2], [16.4, 23.5, 2], [16.8, 19.5, 2], [22.8, 32.9, 2], [25.6, 31.4, 2], [27.7, 33.3, 2], [305.0, 435.9, 6]], "BEB_cross_section_Å²": {"10 eV": 0.624, "12 eV": 1.29, "15 eV": 2.5, "20 eV": 5.35, "30 eV": 9.21, "50 eV": 12.0, "70 eV": 12.4, "100 eV": 11.8, "200 eV": 8.98, "500 eV": 5.11, "1000 eV": 3.06}, "its_peak": {"eV": 66, "Å²": 12.4}, "BEB_rate_coefficient_for_Maxwellian_electrons_m³_per_s": {"kT = 2 eV": {"value": 7e-16, "with_the_methods'_highest_and_lowest_ionisation_energies": [6.5e-16, 8.1e-16]}, "kT = 3 eV": {"value": 4.1e-15, "with_the_methods'_highest_and_lowest_ionisation_energies": [3.9e-15, 4.5e-15]}, "kT = 5 eV": {"value": 2.1e-14, "with_the_methods'_highest_and_lowest_ionisation_energies": [2.1e-14, 2.3e-14]}, "kT = 10 eV": {"value": 9.7e-14, "with_the_methods'_highest_and_lowest_ionisation_energies": [9.5e-14, 1e-13]}}, "on_G₀W₀'s_levels": {"G₀W₀_levels_[binding_eV,kinetic_eV,electrons,make-up]": [[8.2, 18.2, 2, "50% Si 3p, 25% Si 3s"], [10.6, 30.0, 2, "66% C 2p"], [12.8, 29.6, 4, "60% C 2p, 37% H 1s"], [14.2, 25.6, 6, "61% C 2p, 31% H 1s"], [15.4, 23.8, 2, "64% C 2p, 30% H 1s"], [15.6, 19.1, 2, "57% C 2p, 27% Si 3s"], [20.4, 33.8, 2, "39% C 2s, 35% H 1s"], [22.5, 31.9, 2, "50% C 2s, 35% H 1s"], [24.2, 33.8, 2, "59% C 2s, 28% H 1s"], [279.1, 435.5, 6, "99% C 1s", "DFT's"]], "BEB_cross_section_Å²": {"10 eV": 0.518, "12 eV": 1.24, "15 eV": 2.71, "20 eV": 5.93, "30 eV": 10.2, "50 eV": 13.1, "70 eV": 13.4, "100 eV": 12.7, "200 eV": 9.65, "500 eV": 5.47, "1000 eV": 3.27}, "its_peak": {"eV": 64, "Å²": 13.5}, "BEB_rate_coefficient_for_Maxwellian_electrons_m³_per_s": {"kT = 2 eV": 6.6e-16, "kT = 3 eV": 4.2e-15, "kT = 5 eV": 2.3e-14, "kT = 10 eV": 1.1e-13}, "agreement": "Its first level, at 8.24 eV, is 2% above ωB97M-V's vertical ionisation energy. Its peak is 9% above that on Hartree–Fock's levels, and its rate at kT = 3 eV is 2% above theirs."}, "in_ωB97M-V": {"dipole_moment_D": 1.24, "mean_polarisability_Å³": 11.1}, "atoms_in_ωB97X-D3(BJ)_Å": "Si 0.000 0.000 0.000; C 1.829 -0.500 -0.058; H 2.426 -0.105 0.770; H 1.982 -1.577 -0.142; H 2.227 -0.045 -0.979; C -1.021 2.627 0.712; C 0.226 1.740 0.720; H -0.852 3.583 1.215; H -1.342 2.843 -0.311; H -1.859 2.131 1.211; H 1.076 2.238 0.235; H 0.562 1.560 1.755", "run_times": ["ωB97X-D3(BJ) relaxations of a neutral species, with its vibrations, and its single points in four functionals and with spin–orbit coupling, and its ions at that structure, its Hartree–Fock orbitals and its dipole in small fields, in PySCF (12 atoms): 573 s on 4 vCPUs (AMD EPYC).", "ωB97X-D3(BJ) single points of a neutral and its cation, with the neutral's Hartree–Fock orbitals and G0W0 levels, in PySCF (12 atoms): 44 s on 4 vCPUs (AMD EPYC)."]}